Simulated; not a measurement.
{"formula": "YIr2Si2", "space_group": "P4/nmm", "property": "vacancy", "of": {"defect": "Y vacancy", "charge": 0}, "method": {"name": "r²SCAN supercell, relaxed in a fixed cell", "program": "dft", "known_error": "In 25 pure metals the vacancy's energy was 0.3 eV from the measured one on average and up to 1.1 eV off; no alloy or metallic compound was checked, and of magnetic compounds only two oxides, whose O vacancies were 0.3 and 0.9 eV too high."}, "notes": ["It is in a supercell of 80 atoms that repeats every 11.6 Å.", "In the compound the chemical potential of Y is at most its element's, and wherever it is lower, the vacancy costs less by as much.", "The values leave out spin–orbit coupling.", "The remaining notes are on the crystal's structure and ground state.", "A real form can lie above another if it is made at high pressure or temperature. DFT can also misrank two forms, as r²SCAN puts rutile above anatase, and hcp Co above bcc."], "caution": "Some of these results are doubtful; see the notes after them.", "values": {"formation_energy_with_its_atom_put_in_its_element_eV": 4.46, "the_same_with_no_atom_moved_eV": 4.71, "element_as": "hcp Y (space group P6_3/mmc, ferromagnetic in r²SCAN, unlike the real metal; the moments lower that metal by about 40 meV per Y atom)", "change_of_net_moment_muB": 0.0}, "structure": {"origin_choice": 2, "cell": {"a": 4.108, "c": 9.819}, "sites": [["Y", "2c", 0.25, 0.25, 0.2541], ["Ir", "2a", 0.75, 0.25, 0], ["Ir", "2c", 0.25, 0.25, 0.6288], ["Si", "2b", 0.75, 0.25, 0.5], ["Si", "2c", 0.25, 0.25, 0.8696]], "relaxed_in": "r²SCAN", "starting_structure": "a measured one from the Crystallography Open Database"}, "ground_state": {"method": "r²SCAN", "program": "dft", "energy_above_hull_meV_per_atom": 28, "magnetic_order": "none"}, "notes_on_the_results": {"notes": ["The energy with no atom moved is rough, since it adds the gain by relaxing as found on the relaxation's coarser k-points.", "Relaxing moves the nearest atoms: 9 Ir by between 0.22 Å inwards and 0.23 Å outwards; 8 Si by 0.03 Å outwards.", "The final run's finer k-points raised the vacancy's energy by 0.10 eV, which is included. A learned potential (PET-OMat) gave DFT its first guess, and found no other low minimum by pushing the atoms around this vacancy.", "The remaining notes are on the crystal's structure and ground state.", "The crystal lies 28 meV per atom above another structure of this formula, one from the Materials Project in space group I4/mmm."]}, "run_times": {"this_property": ["The learned potential PET-OMat, relaxations of a supercell with a vacancy (79 atoms, 1 defect position): 28 s on 16 vCPUs (AMD EPYC).", "r²SCAN relaxation in a fixed cell, 2 runs (16 k-points): 50 s (80 atoms, 5 steps) and 78 s (79 atoms, 7 steps) on 16 vCPUs (Intel Xeon).", "r²SCAN single point, 4 runs (79 atoms): from 34 s (16 k-points) to 3.5 min (5×5×5 k-mesh) on 16 vCPUs (Intel Xeon), summing to 6.5 min.", "r²SCAN single point, 2 runs (10 atoms): 13 s (128 k-points) and 40 s (1,000 k-points) on 4 vCPUs (Intel Xeon).", "Together these used 2.5 vCPU-hours.", "Its runs, timed or not, include those on the perfect crystal, but not any shared ones behind its element's energy."]}}